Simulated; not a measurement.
{"formula": "Hf3TiO8", "space_group": "I-42m", "property": "second-order optical susceptibility", "method": {"name": "r²SCAN perturbation theory to third order, for the electrons at low frequency with the ions held", "program": "The DFT code, with our own scripts for the figures over directions", "known_error": "In our tests on 17 crystals with gaps over 1.5 eV in r²SCAN, a main entry was typically 15% from the one measured with infrared light and at worst 3 times it, in NaNO₂, and small entries were far rougher."}, "notes": ["The response has local fields but no excitons, and keeps r²SCAN's own gap, which is about 4.1 eV on its k-mesh, though a mesh can miss the band edges.", "d is half of χ⁽²⁾, in Voigt's notation with x, y and z along a, b and c. Symmetry, and Kleinman's at low frequency, gives the entries that aren't listed, and all change sign in the inverted crystal.", "A powder's d is Kurtz and Perry's root mean square over orientations, which ignores phase matching. The largest d is a size, without its sign.", "A direction in square brackets is a lattice vector's.", "The values leave out spin–orbit coupling.", "The remaining notes are on the crystal's structure and ground state.", "In a wide-gap oxide of Ti, V, Nb, Ta, Mo or W, the gap in r²SCAN is typically 0 to 15% below the measured edge of absorption, by our tests."], "caution": "The crystal's structure or ground state is in some doubt; see the notes after the results.", "values": {"powder_d_pm_per_V": 1.21, "largest_d_with_pump_and_harmonic_polarised_alike_pm_per_V": 1.66, "light_polarised_for_that_d": "along [221]", "d_pm_per_V": {"d14": -1.43}, "refractive_indices_for_light_polarised": {"across c": 2.278, "along c": 2.147}, "miller_ratio_pm_per_V": 0.019}, "structure": {"cell": {"a": 5.012, "c": 10.408}, "sites": [["Hf", "2a", 0, 0, 0], ["Hf", "4d", 0, 0.5, 0.25], ["Ti", "2b", 0, 0, 0.5], ["O", "8i", 0.208, 0.208, 0.1572], ["O", "8i", 0.2238, 0.2238, 0.4084]], "relaxed_in": "r²SCAN", "starting_structure": "an ordered model of a disordered alloy, made by putting other elements into a structure from the Materials Project or the Crystallography Open Database and relaxing it with the learned potential PET-OMat"}, "ground_state": {"method": "r²SCAN", "program": "dft", "energy_above_hull_meV_per_atom": 35, "magnetic_order": "none"}, "notes_on_the_results": {"notes": ["Miller's ratio is the powder's d over the cube of the mean linear susceptibility. The run bounds its own numerical error at 0.01 pm/V in an entry of d.", "The remaining notes are on the crystal's structure and ground state.", "In a separate calculation of its elastic constants at 0 K, a strain lowered the structure's energy, so it came out mechanically unstable. These values are for it undistorted."]}, "run_times": {"this_property": ["r²SCAN DFPT Raman tensors and χ⁽²⁾ with their ground state (12 atoms, 3×3×3 k-mesh, 4×4×4 k-mesh for the density and further k-points of its own for the field's response): 27 s on 16 vCPUs (AMD EPYC)."]}}